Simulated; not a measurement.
{"formula": "BaMoO3", "space_group": "Cm", "property": "a calculation that gave no result", "of": {"calculation": "the spins' linear response", "settings": {"transition": "Néel", "functional": "r2SCAN"}}, "method": {"name": "the spins' linear response, for the crystal as relaxed in r²SCAN+U (U = 2.7 eV on Mo)", "program": "dft"}, "notes": ["The remaining notes are on the crystal's structure and ground state.", "The gap in r²SCAN+U may be too narrow, but a U on Mo or W can also open a gap in a crystal that is really a metal.", "r²SCAN+U can choose the wrong magnetic order, or give one to a crystal that really has none.", "With a U, an order of the d orbitals can distort a crystal far more than it really does."], "caution": "The crystal's structure or ground state is in some doubt; see the notes after the results.", "structure": {"cell": {"a": 10.257, "b": 5.889, "c": 8.019, "beta": 115.58}, "sites": [["Ba", "2a", 0, 0, 0], ["Ba", "2a", 0.2111, 0, 0.6348], ["Ba", "2a", 0.429, 0, 0.2773], ["Mo", "2a", 0.592, 0, 0.7829], ["Mo", "2a", 0.7151, 0, 0.1356], ["Mo", "2a", 0.8324, 0, 0.4936], ["O", "2a", 0.4947, 0, 0.9573], ["O", "2a", 0.7038, 0, 0.6361], ["O", "2a", 0.9329, 0, 0.3142], ["O", "4b", 0.1905, 0.2698, 0.3091], ["O", "4b", 0.234, 0.2636, 0.9662], ["O", "4b", 0.4606, 0.2539, 0.6392]], "relaxed_in": "r²SCAN+U (U = 2.7 eV on Mo)", "starting_structure": "a calculated one from the Open Quantum Materials Database"}, "ground_state": {"method": "r²SCAN+U", "program": "dft", "energy_above_hull_meV_per_atom": 107, "magnetic_order": "antiferromagnetic"}, "notes_on_the_results": {"notes": ["The calculation in r²SCAN gave no ordering temperature. The response leaves out the U with which the crystal was relaxed. In this calculation its electrons settled in a metallic state, which is probably not their lowest, so there are no values.", "The remaining notes are on the crystal's structure and ground state.", "The crystal's relaxation began in space group R-3m with 15 atoms in the primitive cell, and didn't keep that symmetry.", "The crystal lies 107 meV per atom above another structure of this formula, one built by analogy with a form of SrMoO₃, in space group P4/mmm.", "Another structure of this formula, one from the Materials Project in space group P4/mmm, lies 87 meV per atom below the crystal.", "A U works against bonds between atoms of Mo or W, and favours moments in their place: in our tests with r²SCAN, it removed the pairs of MoO₂'s measured structure, and took the real La₂Mo₂O₇ from 9 to 67 meV per atom above the hull. This crystal has such bonds, so its energy above the hull is probably too high. Here such atoms have moments and lie near enough to bond, so those moments, the structure and any gap may be false."]}, "run_times": {"this_calculation": ["r²SCAN single point (30 atoms, 36 k-points, spin-polarised, light settings): 48 s on 16 vCPUs (AMD EPYC)."]}}